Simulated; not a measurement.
{"formula": "Cs2KMnI6", "space_group": "P-3m1", "property": "band gap", "method": {"name": "HSE06, without phonons or spin–orbit coupling", "program": "dft", "known_error": "In our tests HSE06 and r²SCAN disagreed on which magnets are half-metals, as on Co₂MnSi and Co₂FeSi, and we have no test of one spin's gap against measurement."}, "notes": ["HSE06 exaggerates a metal's splitting of the spins, and can make a half-metal of one that really has no such gap, or no moments.", "The calculation keeps the crystal's symmetry, so it could miss a gap that needs orbitals or charges to order, or atoms to pair.", "The remaining notes are on the crystal's structure and ground state.", "r²SCAN+U+rVV10 can choose the wrong magnetic order, or give one to a crystal that really has none."], "caution": "The crystal's structure or ground state is in some doubt; see the notes after the results.", "values": {"band_gap_eV": 0.0, "gap_of_one_spin_eV": 3.95, "sizes_of_the_largest_moments_within_atomic_spheres_μB": {"Mn": 4.43}}, "structure": {"cell": {"a": 8.077, "c": 8.177}, "sites": [["Cs", "2d", "1/3", "2/3", 0.314], ["K", "1a", 0, 0, 0], ["Mn", "1b", 0, 0, 0.5], ["I", "6i", 0.1677, 0.8323, 0.7009]], "relaxed_in": "r²SCAN+U+rVV10 (U = 1.7 eV on Mn)", "starting_structure": "a calculated one from the Alexandria database"}, "ground_state": {"method": "r²SCAN+U+rVV10", "program": "dft", "energy_above_hull_meV_per_atom": 83, "band_gap_eV": 0.0, "band_gap_with_spin_orbit_eV": 0.0, "magnetic_order": "ferromagnetic", "kind_of_order_is_decided_in_this_method": false}, "notes_on_the_results": {"notes": ["The valence and conduction bands overlap, by at least 0.52 eV.", "It is a half-metal in HSE06: the minority spin has a gap of 3.95 eV, with the Fermi level about 0.4 eV above the gap's lower edge.", "In r²SCAN+U+rVV10 it is a half-metal too.", "The remaining notes are on the crystal's structure and ground state.", "The magnetic order is undecided, since the lowest states are too close to rank with confidence.", "The Mn ions lie on a symmetry axis and, by a rough count from the net moment, may have their d level partly filled. Uniform strains that split it led to no clearly lower state, but no run started from a Jahn–Teller distortion that alternates from ion to ion. So r²SCAN+U+rVV10 could have missed a gap that needs such a distortion, or an order of the orbitals or charges.", "The crystal comes out as a metal with its U, which suits insulators: a U favours moments, and an order of charges or orbitals that would open a gap can be missed.", "Spin–orbit coupling takes the ground state's density of states at the Fermi level from 0.19 to 0.25 per eV per atom."]}, "run_times": {"this_property": ["HSE06 single point with band energies, 2 runs (10 atoms, 48 k-points, bands at 1 k-point, spin-polarised): 60 to 70 s each on 32 vCPUs (Intel Xeon).", "PBEsol+U single point, 2 runs (10 atoms, 9 k-points, spin-polarised): 11 to 14 s each on 4 vCPUs (Intel Xeon).", "PBEsol+U search for the lowest filling of the orbitals (10 atoms, 9 k-points, spin-polarised, light settings): 15 s on 4 vCPUs (Intel Xeon).", "Together these used 72 vCPU-minutes."]}}